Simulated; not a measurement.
{"material": "amorphous SiO₂/largely crystalline HfO₂ with an oxide layer of 75% Mg and 25% Li", "family": "dipole layers between amorphous silica and largely crystalline hafnia", "design": {"dopant": "Mg", "codopant": "Li", "share": 25}, "added_cations_1e14_per_cm2": {"Li": 1.81, "Mg": 5.44}, "method": "Learned potentials made this structure. NEP89 quenched the two films, and PET-MAD relaxed them, and then, with every mass set to 25 u, melted the middle of the stack at 5000 K, held it at 3200 K for 4.5 ps, cooled it to 1400 K in 9 ps and then to 100 K, and relaxed it. r²SCAN at 500 eV (PAW, Γ point, dipole correction) then relaxed it for up to 12 steps, towards 0.12 eV/Å. Atoms tagged 0 stayed where the potentials put them, and those tagged 2 moved as one body. The undoped stacks' and crystalline oxides' values were calculated beforehand in the DFT code, with the same PAW files. A threshold shift is the vacuum step of a blank, which is the same stack with a layer of HfO₂, less this stack's.", "check_against_measurements": "This method missed its check: for six elements, differences between mean shifts were 0.32 V off, where 0.25 was allowed and predicting no change gives 0.44. That supports a large change's direction, and not its size. The other quantities are unchecked. No measured shift was compared for Li.", "limits": "There is no silicon channel, gate metal or fixed charge, and the layer was put at the interface by hand. The potentials have no explicit long-range electrostatics. PET-MAD's energies favour large dipoles more than r²SCAN's do, so it probably exaggerates differences between layers. The slab's free faces can set its gap. The melt's height is fixed by an assumed volume for each oxide, which the added thickness mostly repeats.", "note": "This is one small glass. Its step scatters from glass to glass by 0.6 to 1.2 V, depending on the layer, so only the mean of many is a prediction. A state's shares are as the DFT code divides it among the atoms, and another division would give other shares.", "zero_of_the_shifts": "The blank only adds HfO₂ to HfO₂, which should shift nothing, yet its vacuum step lies 0.26 ± 0.05 V from that of the stack with no layer, for an unknown cause. So the zero of these shifts is unsure by about that much, and those from the blank were mostly more negative than the measured ones.", "threshold_shift_of_all_cells_V": {"mean": -0.521, "standard_error": 0.086, "cells": 126, "mean_from_the_stack_with_no_layer": -0.262}, "r2SCAN": {"vacuum_step_hafnia_less_silica_eV": 0.084, "slab_gap_eV": 4.191, "highest_filled_state_shares": {"O": 0.95, "Si": 0.0, "Hf": 0.05, "Li": 0.0, "Mg": 0.0}, "lowest_empty_state_shares": {"O": 0.67, "Si": 0.19, "Hf": 0.06, "Li": 0.03, "Mg": 0.05}, "threshold_shift_V": -1.672, "largest_force_left_eV_per_angstrom": 0.058, "dopants": {"Li": {"effective_coordination_number": 2.46, "oxygen_bond_angstrom": 1.949, "share_of_its_oxygens_on_Si": 1.0, "share_of_its_oxygens_on_Hf": 0.4}, "Mg": {"effective_coordination_number": 4.13, "oxygen_bond_angstrom": 2.018, "share_of_its_oxygens_on_Si": 0.42, "share_of_its_oxygens_on_Hf": 0.74}}, "Si_O_Si_bridges": 43, "oxygens_on_one_Si": 10, "O_O_bonds": 0}, "structure_from_the_learned_potentials": {"cell_angstrom": [10.5, 10.5, 28.0], "elements": "O Si O O Si O O O O O O O Si Si O O Si Si O O Si O O O O O O Si Si O Si Si O Si Si Si O Si O O O Si Si O O O O O Si Si O O Si Si O O O O O O Si O O O O Si O O O O Si O O O O Hf O O Hf O O O O O O O Hf O O O O O O Hf O O O O Hf O O O Hf Hf O O Hf Hf O O O O O O O O Hf O Hf O Hf Hf O Hf O Hf O Hf O Hf Hf O Hf O O Hf O Hf Hf O O Hf O Hf O Li Mg Mg Mg Li O Mg Mg Mg O O O O O", "tags": "111010100010011100000100100111111011000101011111000100100001010010110010122222112211112221212122112212111122211111121222122221212111212122211211111111111111111", "positions_angstrom": [[1.995, 5.592, 9.952], [1.889, 6.632, 11.241], [10.28, 1.802, 10.912], [10.174, 3.996, 5.246], [6.785, 1.012, 13.318], [6.128, 1.006, 5.724], [5.514, 1.264, 10.158], [4.032, 7.667, 8.347], [0.287, 7.834, 7.562], [8.171, 8.088, 7.912], [6.901, 9.457, 10.543], [9.475, 1.37, 5.637], [5.433, 10.312, 6.618], [2.941, 4.369, 9.499], [9.517, 8.535, 9.918], [9.055, 10.217, 11.696], [9.619, 8.668, 8.312], [2.504, 10.096, 6.88], [2.319, 4.42, 5.625], [2.261, 8.677, 6.078], [0.765, 8.012, 6.018], [6.956, 6.795, 10.008], [1.303, 0.606, 6.507], [10.314, 9.224, 5.407], [8.165, 7.672, 12.048], [5.412, 8.695, 6.301], [7.575, 3.194, 5.548], [8.061, 6.544, 15.355], [5.544, 10.265, 10.926], [4.332, 4.5, 10.401], [7.397, 6.264, 11.496], [8.794, 1.225, 11.11], [10.228, 4.12, 9.809], [4.936, 7.294, 7.043], [4.482, 5.234, 11.894], [0.625, 3.19, 10.771], [6.409, 2.52, 7.85], [6.594, 1.3, 8.912], [6.242, 6.45, 7.49], [2.117, 3.034, 10.027], [8.523, 5.543, 8.47], [8.369, 8.928, 11.019], [10.264, 0.127, 6.291], [8.042, 1.302, 9.641], [0.764, 3.757, 12.26], [3.256, 6.241, 12.109], [8.284, 4.987, 11.701], [5.912, 5.976, 12.189], [9.132, 2.937, 5.955], [0.816, 5.0, 5.878], [6.099, 10.469, 8.101], [2.189, 8.027, 10.412], [6.217, 2.586, 6.225], [9.75, 4.507, 8.344], [0.597, 6.65, 12.181], [9.269, 3.171, 7.559], [0.504, 5.069, 7.476], [4.152, 6.164, 6.167], [0.719, 6.55, 5.314], [4.303, 9.41, 10.418], [3.755, 4.588, 6.397], [8.645, 5.81, 16.744], [2.544, 9.824, 8.472], [3.454, 4.271, 7.961], [8.062, 5.461, 14.196], [7.463, 6.754, 8.483], [6.039, 2.215, 14.101], [7.753, 1.842, 12.214], [3.888, 0.28, 6.477], [4.923, 3.544, 5.899], [3.26, 8.686, 9.401], [9.679, 10.195, 7.754], [0.807, 9.772, 15.696], [2.838, 2.548, 20.734], [0.112, 2.54, 20.929], [4.242, 7.789, 21.224], [2.87, 0.791, 22.685], [8.122, 0.792, 22.685], [10.286, 4.342, 16.82], [3.995, 0.897, 19.1], [0.106, 6.036, 20.933], [8.116, 4.29, 22.7], [4.633, 3.884, 12.792], [9.001, 9.573, 17.036], [5.506, 4.392, 15.458], [3.843, 9.957, 16.862], [9.489, 4.286, 21.224], [2.866, 4.288, 22.694], [0.431, 0.785, 22.744], [0.839, 6.342, 16.517], [2.829, 6.034, 20.737], [6.708, 7.591, 18.427], [8.079, 6.034, 20.739], [8.036, 6.103, 18.717], [8.088, 2.55, 20.738], [0.112, 9.534, 20.925], [9.187, 7.778, 19.085], [4.102, 8.214, 18.858], [1.58, 2.539, 22.316], [8.118, 7.787, 22.689], [2.625, 1.767, 14.471], [5.677, 7.794, 22.754], [5.014, 7.938, 17.032], [4.193, 3.009, 14.707], [1.14, 8.662, 18.228], [9.381, 4.35, 18.971], [4.242, 4.29, 21.224], [6.83, 2.542, 22.321], [5.358, 9.539, 20.932], [7.559, 10.492, 14.2], [9.28, 0.77, 19.098], [2.795, 4.485, 14.77], [6.611, 2.395, 17.183], [4.143, 3.892, 19.055], [3.5, 7.55, 15.697], [0.427, 7.788, 22.749], [5.385, 4.128, 17.468], [5.682, 0.79, 22.746], [9.494, 7.785, 21.221], [5.675, 4.29, 22.753], [7.807, 9.414, 18.66], [4.248, 0.792, 21.22], [2.866, 7.787, 22.691], [6.826, 6.04, 22.324], [5.363, 2.543, 20.931], [8.1, 2.48, 18.61], [5.355, 6.042, 20.938], [2.724, 9.652, 18.635], [2.836, 9.538, 20.736], [2.755, 5.85, 16.207], [0.08, 8.27, 16.626], [1.676, 3.998, 17.486], [1.578, 9.535, 22.316], [4.057, 2.45, 16.832], [8.088, 9.538, 20.737], [2.68, 2.622, 18.547], [0.424, 4.286, 22.75], [9.499, 0.787, 21.219], [6.828, 9.539, 22.318], [6.763, 0.69, 19.016], [10.394, 4.141, 14.881], [1.574, 6.034, 22.32], [6.878, 4.421, 18.701], [5.39, 0.819, 17.576], [4.424, 5.928, 17.388], [9.987, 7.887, 13.197], [1.365, 3.251, 14.04], [10.285, 0.661, 17.366], [9.819, 5.021, 13.005], [4.734, 2.687, 11.208], [6.701, 7.376, 15.672], [7.696, 9.211, 15.517], [6.617, 4.263, 13.768], [2.389, 0.341, 15.786], [9.163, 7.732, 15.013], [6.366, 9.658, 16.978], [1.707, 0.956, 17.797], [9.486, 2.491, 17.093], [5.561, 0.232, 12.464]]}, "structure_after_r2SCAN": {"cell_angstrom": [10.5, 10.5, 28.0], "elements": "O Si O O Si O O O O O O O Si Si O O Si Si O O Si O O O O O O Si Si O Si Si O Si Si Si O Si O O O Si Si O O O O O Si Si O O Si Si O O O O O O Si O O O O Si O O O O Si O O O O Hf O O Hf O O O O O O O Hf O O O O O O Hf O O O O Hf O O O Hf Hf O O Hf Hf O O O O O O O O Hf O Hf O Hf Hf O Hf O Hf O Hf O Hf Hf O Hf O O Hf O Hf Hf O O Hf O Hf O Li Mg Mg Mg Li O Mg Mg Mg O O O O O", "tags": "111010100010011100000100100111111011000101011111000100100001010010110010122222112211112221212122112212111122211111121222122221212111212122211211111111111111111", "positions_angstrom": [[2.021, 5.664, 9.909], [1.947, 6.694, 11.201], [10.361, 1.864, 10.844], [10.174, 3.996, 5.246], [6.925, 1.169, 13.245], [6.128, 1.006, 5.724], [5.536, 1.3, 10.155], [4.032, 7.667, 8.347], [0.287, 7.834, 7.562], [8.171, 8.088, 7.912], [6.937, 9.506, 10.573], [9.475, 1.37, 5.637], [5.433, 10.312, 6.618], [2.99, 4.442, 9.501], [9.538, 8.53, 9.911], [9.157, 10.281, 11.614], [9.619, 8.668, 8.312], [2.504, 10.096, 6.88], [2.319, 4.42, 5.625], [2.261, 8.677, 6.078], [0.765, 8.012, 6.018], [6.998, 6.811, 10.014], [1.303, 0.606, 6.507], [10.314, 9.224, 5.407], [8.224, 7.738, 12.042], [5.412, 8.695, 6.301], [7.575, 3.194, 5.548], [8.536, 6.93, 15.327], [5.586, 10.321, 10.964], [4.398, 4.636, 10.347], [7.418, 6.364, 11.531], [8.876, 1.277, 11.014], [10.243, 4.179, 9.821], [4.936, 7.294, 7.043], [4.561, 5.339, 11.862], [0.685, 3.265, 10.773], [6.409, 2.52, 7.85], [6.594, 1.3, 8.912], [6.242, 6.45, 7.49], [2.175, 3.111, 10.035], [8.523, 5.543, 8.47], [8.418, 8.985, 11.02], [10.264, 0.127, 6.291], [8.081, 1.294, 9.563], [0.847, 3.858, 12.246], [3.29, 6.295, 12.074], [8.198, 5.023, 11.865], [5.916, 6.188, 12.197], [9.132, 2.937, 5.955], [0.816, 5.0, 5.878], [6.099, 10.469, 8.101], [2.232, 8.097, 10.412], [6.217, 2.586, 6.225], [9.75, 4.507, 8.344], [0.658, 6.746, 12.137], [9.269, 3.171, 7.559], [0.504, 5.069, 7.476], [4.152, 6.164, 6.167], [0.719, 6.55, 5.314], [4.357, 9.458, 10.42], [3.755, 4.588, 6.397], [9.172, 6.24, 16.701], [2.544, 9.824, 8.472], [3.454, 4.271, 7.961], [8.448, 5.812, 14.206], [7.463, 6.754, 8.483], [6.298, 2.41, 14.06], [7.835, 1.941, 12.069], [3.888, 0.28, 6.477], [4.923, 3.544, 5.899], [3.31, 8.729, 9.404], [9.679, 10.195, 7.754], [1.325, 10.055, 15.562], [3.42, 3.006, 20.657], [0.694, 2.998, 20.852], [4.824, 8.248, 21.148], [3.452, 1.249, 22.608], [8.703, 1.25, 22.609], [10.824, 4.794, 16.821], [4.559, 1.335, 19.025], [0.688, 6.494, 20.856], [8.698, 4.749, 22.623], [4.747, 3.973, 12.693], [9.531, 10.036, 16.957], [5.936, 4.732, 15.316], [4.395, 10.382, 16.79], [10.07, 4.745, 21.148], [3.448, 4.746, 22.618], [1.013, 1.243, 22.667], [1.362, 6.756, 16.493], [3.411, 6.492, 20.66], [7.245, 8.054, 18.407], [8.661, 6.492, 20.662], [8.548, 6.569, 18.66], [8.67, 3.008, 20.662], [0.694, 9.993, 20.849], [9.756, 8.225, 18.968], [4.639, 8.637, 18.786], [2.161, 2.997, 22.24], [8.7, 8.246, 22.613], [2.957, 2.153, 14.49], [6.259, 8.252, 22.677], [5.526, 8.37, 16.96], [4.545, 3.352, 14.704], [1.682, 9.157, 18.155], [9.942, 4.808, 18.893], [4.824, 4.749, 21.147], [7.412, 3.0, 22.244], [5.94, 9.997, 20.856], [7.771, 10.652, 14.055], [9.834, 1.215, 19.038], [3.207, 4.885, 14.73], [7.166, 2.83, 17.084], [4.71, 4.331, 18.965], [3.991, 7.98, 15.643], [1.009, 8.246, 22.672], [5.924, 4.553, 17.369], [6.264, 1.249, 22.67], [10.076, 8.244, 21.145], [6.256, 4.749, 22.676], [8.353, 9.865, 18.598], [4.829, 1.251, 21.144], [3.448, 8.245, 22.615], [7.408, 6.498, 22.248], [5.945, 3.001, 20.855], [8.642, 2.93, 18.531], [5.937, 6.5, 20.861], [3.29, 10.1, 18.58], [3.418, 9.996, 20.659], [3.272, 6.268, 16.152], [0.581, 8.665, 16.621], [2.234, 4.429, 17.432], [2.16, 9.993, 22.24], [4.583, 2.87, 16.797], [8.67, 9.996, 20.66], [3.24, 3.052, 18.489], [1.006, 4.744, 22.674], [10.08, 1.245, 21.142], [7.41, 9.997, 22.242], [7.317, 1.156, 18.937], [10.802, 4.568, 14.871], [2.156, 6.493, 22.244], [7.429, 4.861, 18.591], [5.949, 1.255, 17.497], [4.98, 6.348, 17.285], [10.36, 8.151, 13.184], [1.731, 3.642, 14.01], [10.84, 1.103, 17.342], [10.031, 5.245, 13.036], [4.793, 2.75, 11.222], [7.186, 7.756, 15.673], [8.214, 9.592, 15.486], [7.069, 4.525, 13.698], [2.874, 0.644, 15.712], [9.624, 8.114, 14.951], [6.912, 10.081, 16.939], [2.265, 1.383, 17.715], [10.042, 2.922, 17.051], [5.645, 0.364, 12.477]]}, "run_times": ["melt and quench of 2 cells with the learned potential PET-MAD, 64 runs (159 atoms): 2,486 to 4,878 s each on 4 vCPUs (AMD EPYC, Intel Xeon).", "r²SCAN relaxation, 127 runs (159 atoms): 87 to 1,360 s each on 16 vCPUs (AMD EPYC, Intel Xeon).", "HSE06 single point, 4 runs (159 atoms): 569 to 758 s each on 16 vCPUs (Intel Xeon)."]}